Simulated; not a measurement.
{"formula": "GdTiO3", "space_group": "Pnma", "property": "surface energy and work function", "of": {"face": "(0 0 1)", "termination": "2 O, with O at 0.44 Å beneath it as cut"}, "method": {"name": "r²SCAN on a slab", "program": "dft", "known_error": "In our r²SCAN tests on four faces of Fe and Ni, work functions were 0.25 to 1.0 eV too low, and Fe's mean surface energy matched measurement; other magnets' are untested."}, "notes": ["The slab was started in the crystal's magnetic order, and no other was tried at the face.", "The surface stress is rough: in our test on one face of a metal, it went from 0.8 to 1.9 N/m with the mesh and the thickness.", "The moments are sizes, for each element's outermost atoms, however deep those lie. Each is within a sphere whose radius is about 0.4 of its atom's shortest bond, so a change in that bond at the face changes the value by that alone.", "The cut breaks 13.7 Gd–O (2.28 to 2.52 Å) and 9.1 Ti–O (2.03 Å) bonds per nm², for the two new faces together.", "The slab's atoms weren't shaken in DFT, so any distortion that orders the orbitals at the face may have been missed. In our tests with a U on six faces whose ions have a choice of orbitals, shaking lowered two surface energies, by 12 and 23%.", "The slab is bare and stoichiometric. A learned potential (PET-OMat, with Tb for Gd) chose its cut and starting positions, from which r²SCAN relaxed it. A reconstruction may have been missed, and no other thickness was tried.", "The remaining notes are on the crystal's structure and ground state.", "r²SCAN can choose the wrong magnetic order, or give one to a crystal that really has none."], "caution": "Some of these results are doubtful; see the notes after them.", "structure": {"cell": {"a": 5.715, "b": 7.652, "c": 5.371}, "sites": [["Gd", "4c", 0.0729, 0.25, 0.4786], ["Ti", "4a", 0, 0, 0], ["O", "4c", 0.4665, 0.25, 0.612], ["O", "8d", 0.1951, 0.5536, 0.6943]], "relaxed_in": "r²SCAN", "starting_structure": "a calculated one from the Materials Project", "slab": {"atoms": 40, "thickness_A": 10.7, "surface_cell": {"a": 5.71, "b": 7.65, "gamma": 90.0}}}, "values": {"surface_energy_J_per_m2": 1.37, "work_function_eV": null, "tensile_surface_stress_averaged_over_directions_N_per_m": 3.7, "outer_atoms_move_out_from_slab_middle_A": {"O": -0.19}, "moment_within_spheres_of_topmost_atoms_μB": {"Gd": 6.87, "Ti": 0.26}, "their_moment_within_spheres_in_the_crystal_μB": {"Gd": 6.8, "Ti": 0.62}}, "ground_state": {"method": "r²SCAN", "program": "dft", "energy_above_hull_meV_per_atom": 2, "magnetic_order": "ferrimagnetic"}, "notes_on_the_results": {"notes": ["The crystal has next to no gap, but the slab has one of 0.22 eV, and its Fermi level is taken at the middle of that. So its levels are unreliable, and aren't given as values.", "In r²SCAN+U (U = 1.4 eV on Ti) the crystal has a gap of 1.10 eV. Here it's relaxed and cut without the U, since our slabs can't be started from the orbitals that it fills with one. The slab's d or f electrons may still have settled in other orbitals than the crystal's, which isn't checked directly.", "The remaining notes are on the crystal's structure and ground state.", "Without a U, the gap in r²SCAN of a compound with moments on an open d shell can be several times too narrow."]}, "run_times": {"this_property": ["The learned potential PET-OMat, first guess at the structure, which DFT may not use (20 atoms): 13 s on 4 vCPUs (AMD EPYC).", "The learned potential PET-OMat, screening and relaxations of candidate slabs, 4 runs: from 2.3 min (at most 96 atoms, 1 face) to 4.8 min (at most 96 atoms, 11 faces) on 16 vCPUs (AMD EPYC), summing to 13 min.", "r²SCAN relaxation in a fixed cell, 3 runs (40 atoms, spin-polarised, cell with vacuum): from 15 min (35 k-points, 6 steps) to 27 min (35 k-points, 13 steps) on 16 vCPUs (AMD EPYC), summing to 68 min.", "r²SCAN single point, 6 runs (spin-polarised): from 1.9 min (20 atoms, 1,040 k-points) to 11 min (40 atoms, 80 k-points, cell with vacuum) on 16 vCPUs (AMD EPYC), summing to 34 min.", "r²SCAN single point with band energies, 2 runs (40 atoms, bands at 22 k-points, spin-polarised, cell with vacuum): 14 min (88 k-points) and 17 min (80 k-points) on 16 vCPUs (AMD EPYC).", "Together these used 39 vCPU-hours.", "These runs were for 3 cuts of its faces together."]}}